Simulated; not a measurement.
{"formula": "Ca2NiSbO6", "space_group": "P-1", "property": "infrared spectrum", "method": {"name": "r²SCAN+U (U = 2.4 eV on Ni), from the harmonic vibrations at Γ and the Born charges, with those charges from Berry phases, and with the electronic permittivity in HSE06", "program": "dft", "known_error": "In our tests of r²SCAN on 200 measured infrared and Raman lines of 41 crystals, half of the frequencies were within 1.6% and nine in ten within 7%, soft ones worst, but no intensity was compared with a measurement; none of those tests was on a magnet."}, "notes": ["In our tests HSE06's electronic permittivity was 5% below the measured one in MnO, and 7 to 25% below PBEsol+U's in four oxides.", "By symmetry, the optical modes are 24Ag, seen in Raman spectra alone; and 33Au, seen in infrared spectra alone.", "Only a few kinds of bond are examined in naming a mode's motion, so it may also stretch others.", "The lines are at their harmonic, transverse frequencies. Stability away from Γ wasn't calculated. Intensities are areas, averaged over directions and for a mole of the formula as it's written. A relative one has the largest as 100, and is null where symmetry forbids the line. Only the main shares of the kinetic energy are given.", "The values leave out spin–orbit coupling.", "The remaining notes are on the crystal's structure and ground state.", "In our tests on oxides, the gap in r²SCAN with a U missed measured ones by 0.5 eV on average, and was about as often too wide as too narrow.", "r²SCAN+U can choose the wrong magnetic order, or give one to a crystal that really has none.", "With a U, an order of the d orbitals can distort a crystal far more than it really does."], "caution": "Some of these results are doubtful; see the notes after them.", "values": {"infrared_active_lines": 33, "strongest_line_cm-1": 631, "its_intensity_km_per_mol": 798, "total_intensity_km_per_mol": 8189, "highest_polar_longitudinal_frequency_cm-1": 742, "lines": [{"frequency_cm-1": 111, "symmetry": "Au", "relative_intensity": 3, "raman_active": false, "kinetic_energy": "Sb 44%, Ca 27%, O 26%"}, {"frequency_cm-1": 129, "symmetry": "Au", "relative_intensity": 4, "raman_active": false, "kinetic_energy": "Sb 50%, Ca 27%, O 21%"}, {"frequency_cm-1": 146, "symmetry": "Au", "relative_intensity": 4, "raman_active": false, "kinetic_energy": "Ni 41%, Ca 38%, O 17%"}, {"frequency_cm-1": 151, "symmetry": "Ag", "relative_intensity": null, "raman_active": true, "kinetic_energy": "O 75%, Ca 25%"}, {"frequency_cm-1": 166, "symmetry": "Au", "relative_intensity": 3, "raman_active": false, "kinetic_energy": "Ca 51%, Ni 22%, O 20%"}, {"frequency_cm-1": 172, "symmetry": "Ag", "relative_intensity": null, "raman_active": true, "kinetic_energy": "Ca 62%, O 38%"}, {"frequency_cm-1": 180, "symmetry": "Ag", "relative_intensity": null, "raman_active": true, "kinetic_energy": "Ca 68%, O 32%"}, {"frequency_cm-1": 183, "symmetry": "Au", "relative_intensity": 2, "raman_active": false, "kinetic_energy": "Sb 70%, Ni 15%"}, {"frequency_cm-1": 187, "symmetry": "Au", "relative_intensity": 9, "raman_active": false, "kinetic_energy": "Ca 42%, Ni 29%, O 17%"}, {"frequency_cm-1": 187, "symmetry": "Ag", "relative_intensity": null, "raman_active": true, "kinetic_energy": "Ca 60%, O 40%"}, {"frequency_cm-1": 189, "symmetry": "Au", "relative_intensity": 33, "raman_active": false, "kinetic_energy": "Ca 47%, O 21%, Sb 17%"}, {"frequency_cm-1": 214, "symmetry": "Au", "relative_intensity": 19, "raman_active": false, "kinetic_energy": "Ca 46%, O 28%, Ni 16%"}, {"frequency_cm-1": 218, "symmetry": "Ag", "relative_intensity": null, "raman_active": true, "kinetic_energy": "Ca 66%, O 34%"}, {"frequency_cm-1": 223, "symmetry": "Ag", "relative_intensity": null, "raman_active": true, "kinetic_energy": "O 78%, Ca 22%"}, {"frequency_cm-1": 225, "symmetry": "Au", "relative_intensity": 5, "raman_active": false, "kinetic_energy": "Ca 41%, Ni 35%"}, {"frequency_cm-1": 226, "symmetry": "Ag", "relative_intensity": null, "raman_active": true, "kinetic_energy": "Ca 72%, O 28%"}, {"frequency_cm-1": 237, "symmetry": "Au", "relative_intensity": 23, "raman_active": false, "kinetic_energy": "O 32%, Ca 25%, Ni 22%"}, {"frequency_cm-1": 244, "symmetry": "Au", "relative_intensity": 14, "raman_active": false, "kinetic_energy": "O 50%, Ni 30%, Ca 17%"}, {"frequency_cm-1": 248, "symmetry": "Ag", "relative_intensity": null, "raman_active": true, "kinetic_energy": "Ca 78%, O 22%"}, {"frequency_cm-1": 264, "symmetry": "Au", "relative_intensity": 16, "raman_active": false, "kinetic_energy": "Ni 36%, O 35%, Sb 21%"}, {"frequency_cm-1": 265, "symmetry": "Ag", "relative_intensity": null, "raman_active": true, "kinetic_energy": "Ca 67%, O 33%"}, {"frequency_cm-1": 268, "symmetry": "Au", "relative_intensity": 12, "raman_active": false, "kinetic_energy": "O 45%, Ca 30%"}, {"frequency_cm-1": 280, "symmetry": "Au", "relative_intensity": 38, "raman_active": false, "kinetic_energy": "O 58%, Sb 19%, Ni 16%"}, {"frequency_cm-1": 283, "symmetry": "Ag", "relative_intensity": null, "raman_active": true, "kinetic_energy": "O 77%, Ca 23%"}, {"frequency_cm-1": 285, "symmetry": "Au", "relative_intensity": 45, "raman_active": false, "kinetic_energy": "O 61%, Sb 18%, Ni 17%"}, {"frequency_cm-1": 305, "symmetry": "Au", "relative_intensity": 29, "raman_active": false, "kinetic_energy": "Ca 38%, O 32%, Sb 17%"}, {"frequency_cm-1": 305, "symmetry": "Ag", "relative_intensity": null, "raman_active": true, "kinetic_energy": "O 84%, Ca 16%"}, {"frequency_cm-1": 313, "symmetry": "Au", "relative_intensity": 64, "raman_active": false, "kinetic_energy": "O 36%, Sb 33%, Ni 27%"}, {"frequency_cm-1": 323, "symmetry": "Au", "relative_intensity": 7, "raman_active": false, "kinetic_energy": "Ni 41%, O 32%, Sb 21%"}, {"frequency_cm-1": 330, "symmetry": "Au", "relative_intensity": 22, "raman_active": false, "kinetic_energy": "Ca 34%, O 29%, Ni 24%"}, {"frequency_cm-1": 338, "symmetry": "Au", "relative_intensity": 70, "raman_active": false, "kinetic_energy": "O 64%"}, {"frequency_cm-1": 341, "symmetry": "Ag", "relative_intensity": null, "raman_active": true, "kinetic_energy": "O 83%, Ca 17%"}, {"frequency_cm-1": 352, "symmetry": "Ag", "relative_intensity": null, "raman_active": true, "kinetic_energy": "O 87%"}, {"frequency_cm-1": 364, "symmetry": "Au", "relative_intensity": 60, "raman_active": false, "kinetic_energy": "O 81%"}, {"frequency_cm-1": 376, "symmetry": "Au", "relative_intensity": 12, "raman_active": false, "kinetic_energy": "O 59%, Ni 27%"}, {"frequency_cm-1": 384, "symmetry": "Ag", "relative_intensity": null, "raman_active": true, "kinetic_energy": "O 96%"}, {"frequency_cm-1": 421, "symmetry": "Au", "relative_intensity": 18, "raman_active": false, "kinetic_energy": "O 88%"}, {"frequency_cm-1": 427, "symmetry": "Au", "relative_intensity": 43, "raman_active": false, "kinetic_energy": "O 70%, Ni 19%"}, {"frequency_cm-1": 430, "symmetry": "Ag", "relative_intensity": null, "raman_active": true, "kinetic_energy": "O 97%"}, {"frequency_cm-1": 433, "symmetry": "Au", "relative_intensity": 66, "raman_active": false, "kinetic_energy": "O 75%, Ni 17%"}, {"frequency_cm-1": 440, "symmetry": "Ag", "relative_intensity": null, "raman_active": true, "kinetic_energy": "O 100%"}, {"frequency_cm-1": 455, "symmetry": "Ag", "relative_intensity": null, "raman_active": true, "kinetic_energy": "O 99%"}, {"frequency_cm-1": 456, "symmetry": "Au", "relative_intensity": 28, "raman_active": false, "kinetic_energy": "O 78%, Ni 15%"}, {"frequency_cm-1": 479, "symmetry": "Ag", "relative_intensity": null, "raman_active": true, "kinetic_energy": "O 99%"}, {"frequency_cm-1": 486, "symmetry": "Au", "relative_intensity": 22, "raman_active": false, "kinetic_energy": "O 78%"}, {"frequency_cm-1": 517, "symmetry": "Ag", "relative_intensity": null, "raman_active": true, "kinetic_energy": "O 100%", "motion": "stretches Sb–O and Ni–O"}, {"frequency_cm-1": 528, "symmetry": "Ag", "relative_intensity": null, "raman_active": true, "kinetic_energy": "O 100%", "motion": "stretches Sb–O and Ni–O"}, {"frequency_cm-1": 540, "symmetry": "Ag", "relative_intensity": null, "raman_active": true, "kinetic_energy": "O 100%", "motion": "stretches Sb–O and Ni–O"}, {"frequency_cm-1": 606, "symmetry": "Au", "relative_intensity": 17, "raman_active": false, "kinetic_energy": "O 89%", "motion": "stretches Sb–O and Ni–O"}, {"frequency_cm-1": 612, "symmetry": "Au", "relative_intensity": 25, "raman_active": false, "kinetic_energy": "O 91%", "motion": "stretches Sb–O and Ni–O"}, {"frequency_cm-1": 615, "symmetry": "Au", "relative_intensity": 86, "raman_active": false, "kinetic_energy": "O 90%", "motion": "stretches Sb–O and Ni–O"}, {"frequency_cm-1": 631, "symmetry": "Au", "relative_intensity": 100, "raman_active": false, "kinetic_energy": "O 92%", "motion": "stretches Sb–O and Ni–O"}, {"frequency_cm-1": 637, "symmetry": "Au", "relative_intensity": 76, "raman_active": false, "kinetic_energy": "O 92%", "motion": "stretches Sb–O and Ni–O"}, {"frequency_cm-1": 638, "symmetry": "Au", "relative_intensity": 54, "raman_active": false, "kinetic_energy": "O 91%", "motion": "stretches Sb–O and Ni–O"}, {"frequency_cm-1": 642, "symmetry": "Ag", "relative_intensity": null, "raman_active": true, "kinetic_energy": "O 99%", "motion": "stretches Sb–O and Ni–O"}, {"frequency_cm-1": 691, "symmetry": "Ag", "relative_intensity": null, "raman_active": true, "kinetic_energy": "O 99%", "motion": "stretches Sb–O and Ni–O"}, {"frequency_cm-1": 699, "symmetry": "Ag", "relative_intensity": null, "raman_active": true, "kinetic_energy": "O 100%", "motion": "stretches Sb–O and Ni–O"}]}, "structure": {"cell": {"a": 5.45, "b": 5.572, "c": 7.517, "alpha": 89.47, "beta": 89.76, "gamma": 86.6}, "sites": [["Ca", "2i", 0.0056, 0.5525, 0.2494], ["Ca", "2i", 0.4858, 0.0509, 0.2495], ["Ni", "1a", 0, 0, 0], ["Ni", "1h", 0.5, 0.5, 0.5], ["Sb", "1b", 0, 0, 0.5], ["Sb", "1e", 0.5, 0.5, 0], ["O", "2i", 0.0917, 0.0275, 0.7556], ["O", "2i", 0.1917, 0.28, 0.4539], ["O", "2i", 0.2156, 0.308, 0.0426], ["O", "2i", 0.2947, 0.8025, 0.0463], ["O", "2i", 0.3033, 0.7903, 0.45], ["O", "2i", 0.408, 0.5323, 0.7438]], "relaxed_in": "r²SCAN+U (U = 2.4 eV on Ni)", "starting_structure": "a calculated one from the Alexandria database"}, "ground_state": {"method": "r²SCAN+U", "program": "dft", "energy_above_hull_meV_per_atom": 44, "magnetic_order": "ferromagnetic", "kind_of_order_is_decided_in_this_method": false}, "notes_on_the_results": {"notes": ["The second strongest line, at 615 cm⁻¹, is 86% as strong as the strongest, so a small error could make them change places.", "The Born charges, as means over directions and each element's atoms, are 2.47 for Ca, 2.53 for Ni, 5.75 for Sb and −2.20 for O. A line's dipole needn't follow from the mean Born charges, since their principal values run from 3.70 to 7.00 for Sb and from −3.56 to −1.30 for O.", "The remaining notes are on the crystal's structure and ground state.", "The crystal's relaxation began in space group P2_1/c with 20 atoms in the primitive cell, and didn't keep that symmetry.", "The magnetic order is undecided, since the lowest states are too close to rank with confidence.", "The gap depends on the order: in r²SCAN+U and on the same k-points, another state, with opposed spins and no net moment, has a gap that is 0.17 eV wider."]}, "run_times": {"this_property": ["r²SCAN+U finite-difference Γ-point phonons with their ground state (20 atoms, 168 k-points, spin-polarised): 39 min on 16 vCPUs (Intel Xeon).", "r²SCAN+U single point with Berry-phase polarisation, 61 runs (20 atoms, 245 k-points, spin-polarised): 67 s to 3.7 min each on 16 vCPUs (Intel Xeon), summing to 1.7 h.", "HSE06 single point (20 atoms, 36 k-points, spin-polarised): 9.2 min on 16 vCPUs (Intel Xeon).", "HSE06 DFPT permittivity and Born charges with their ground state (20 atoms, 36 k-points, further k-points of its own for the field's response, spin-polarised): 16 min on 32 vCPUs (Intel Xeon).", "Together these used 48 vCPU-hours."]}}